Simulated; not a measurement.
{"formula": "La2Ni3Si2", "space_group": "P2_1/c", "property": "core-level shift in X-ray photoemission", "of": {"line": "La 3d", "reference": "fcc lanthanum, in space group 225"}, "method": {"name": "r²SCAN without spin–orbit coupling, with a core electron lifted to the Fermi level on one atom in a supercell of 56 atoms, and the valence electrons relaxed (ΔSCF). Our own script subtracts the reference crystal's result", "program": "VASP 6.6.1", "known_error": "We have set no line of La against a measurement, and it may miss by more than other elements' did. In our tests on 43 lines of metals it missed the measured shifts by 0.3 eV on average, and Pd's and Pt's in intermetallics were about 0.6 too high."}, "notes": ["A real line of La is often split, since a hole can change the filling of the f shell or couple to it, and this gives only one energy for it. The shell needn't screen the hole here as it does in the reference, which can itself shift the line by 1 eV or more. In our tests, a second code's shift was 0.7 eV lower than VASP's for La in LaN, and 1.2 for Ce in CeO₂.", "The sites of La are numbered as the structure lists them, and a value without a site is the mean over its atoms.", "A positive shift is a higher binding energy than the reference's. The initial-state part is from the level's depth in the ground state, and the screening part is positive where the hole is screened less well than in the reference. Satellites, vibrations and surfaces are left out.", "The level's depth is from the crystal's own cell, and the screening part from two runs of the supercell with the same settings, with the hole and without. There the hole's atom is a species of its own, and the others may have softer PAW files.", "The reference was calculated at its structure as relaxed in r²SCAN."], "structure": {"cell": {"a": 6.828, "b": 6.246, "c": 12.18, "beta": 91.49}, "sites": [["La", "4e", 0.0026, 0.1636, 0.3596], ["La", "4e", 0.331, 0.1371, 0.0875], ["Ni", "4e", 0.342, 0.0489, 0.8008], ["Ni", "4e", 0.3424, 0.6562, 0.7782], ["Ni", "4e", 0.3461, 0.5967, 0.98], ["Si", "4e", 0.1319, 0.6705, 0.3941], ["Si", "4e", 0.4974, 0.6366, 0.1491]], "relaxed_in": "r²SCAN", "starting_structure": "a measured one from the Crystallography Open Database"}, "values": {"binding_energy_shift_eV": 0.23, "initial_state_part_eV": -0.36, "screening_part_eV": 0.59, "binding_energy_shift_by_site_eV": {"La1": 0.26, "La2": 0.2}, "initial_state_part_by_site_eV": {"La1": -0.28, "La2": -0.44}, "screening_part_by_site_eV": {"La1": 0.54, "La2": 0.64}, "counted_from": "the Fermi level", "reference_counted_from": "the Fermi level"}, "ground_state": {"method": "r²SCAN", "program": "our DFT code", "energy_above_hull_meV_per_atom": 0, "magnetic_order": "none"}, "notes_on_the_results": {"notes": ["Only the shift is given, since we have no measured line of the reference to set a scale."]}, "run_times": {"this_property": ["VASP, r²SCAN ground state with its core levels, 2 runs: 25 s (1 atom, 18×18×18 k-mesh) and 99 min (28 atoms, 160 k-points) on 16 vCPUs (AMD EPYC).", "VASP, r²SCAN ΔSCF core-level binding energy from a ground state and a core-hole run, 3 runs: from 32 min (27 atoms, 3×3×3 k-mesh) to 5.7 h (56 atoms, 24 k-points) on 16 vCPUs, summing to 11 h.", "Together these used 200 vCPU-hours.", "Its runs, timed or not, include those on its reference."]}}